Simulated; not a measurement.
{"formula": "La6Si2AsI3", "space_group": "C2/m", "property": "orbital make-up of the electronic states", "method": {"name": "r²SCAN+rVV10, with Löwdin's projections of the states", "program": "our DFT code", "known_error": "In our tests on 61 crystals, our DFT code and VASP agreed within 0.05 eV on a centre and 1 point on a share nine times in ten, but another choice of orbitals often changes a share by 10 to 60% of itself, and typically moves a centre by 0.1 eV, or by 0.3 for an early metal's d and 0.7 for a metal's p."}, "notes": ["Our DFT code projects the states on free atoms' orbitals, made orthogonal by Löwdin's method, and our own script averages over energy, so counts and shares are approximate.", "A shell's centre is the mean energy of the middle 80% of its filled states, over all its element's atoms, and its marks are the means around their 10% and 90% points. Its count includes its share of the bonds, so a formally empty shell has one too.", "Energies are from the Fermi level, and states are counted down to −12 eV, or −17 for La 5d, Si 3p, As 4s, As 4p and I 5p. A shell may have gaps between its marks, so its centre is a mean and needn't be a level. Weight in a distant band can pull a mark far out, and the centre too.", "Densities of states are of both spins, and are converged to about 5%, except beside narrow peaks and in dips. Those at the Fermi level are averaged over about 0.1 eV, so beside a steep edge they take in its tail.", "The rest of the states lies in shells that aren't named, such as most elements' outer s, or in no orbital, as between the atoms. Most metals' empty p shells aren't projected on, so their neighbours' counts and shares take in part of that weight.", "The d shell of La is wide enough to take in part of the neighbours' states, so its weight in the filled states and at the Fermi level can be too high.", "The f shell of La is empty in the free atom, so its count is mixed in from other states, and its weight in the filled states and at the Fermi level depends much on the projection.", "These states are calculated without spin–orbit coupling, which would split I 5p."], "structure": {"cell": {"a": 7.639, "b": 13.191, "c": 8.164, "beta": 108.08}, "sites": [["La", "4i", 0.2693, 0, 0.798], ["La", "8j", 0.2357, 0.1681, 0.2019], ["Si", "4g", 0, 0.3332, 0], ["As", "2a", 0, 0, 0], ["I", "2d", 0, 0.5, 0.5], ["I", "4h", 0, 0.1664, 0.5]], "relaxed_in": "r²SCAN+rVV10", "starting_structure": "a calculated one from the Alexandria database"}, "values": {"filled_shells": {"La 5d": {"electrons_per_atom": 2.2, "centre_eV": -2.36, "lower_mark_eV": -7.0, "upper_mark_eV": -0.3}, "La 4f": {"electrons_per_atom": 0.1, "centre_eV": -1.97, "lower_mark_eV": -5.6, "upper_mark_eV": -0.2}, "Si 3p": {"electrons_per_atom": 2.9, "centre_eV": -1.59, "lower_mark_eV": -2.1, "upper_mark_eV": -1.3}, "As 4s": {"electrons_per_atom": 1.4, "centre_eV": -10.59, "lower_mark_eV": -10.6, "upper_mark_eV": -10.6}, "As 4p": {"electrons_per_atom": 3.7, "centre_eV": -2.76, "lower_mark_eV": -3.0, "upper_mark_eV": -2.2}, "I 5p": {"electrons_per_atom": 5.2, "centre_eV": -5.41, "lower_mark_eV": -6.1, "upper_mark_eV": -4.7}}, "states_at_the_fermi_level_per_eV_per_atom": 0.47, "mean_states_per_eV_per_atom_in_ranges_from_the_fermi_level": {"−1.5 to 0 eV": 0.53, "−0.3 to 0 eV": 0.48, "0 to 0.3 eV": 0.44, "0 to 1.5 eV": 0.9}, "shares_at_the_fermi_level_percent": {"La 5d": 81, "La 4f": 9, "Si 3p": 3, "I 5p": 2, "As 4p": 1, "the rest": 5}, "states_at_the_fermi_level_per_eV_per_atom_of_its_element": {"La 5d": 0.77, "La 4f": 0.081, "Si 3p": 0.08, "As 4s": 0.001, "As 4p": 0.041, "I 5p": 0.043}}, "ground_state": {"method": "r²SCAN+rVV10", "program": "our DFT code", "energy_above_hull_meV_per_atom": 0, "magnetic_order": "none"}, "notes_on_the_results": {"notes": ["Within 1.5 eV of the Fermi level the density of states, per eV and atom and averaged over about 0.1 eV, is highest (2.65) at the upper end of that range. Within 1.5 eV of the Fermi level it is lowest (0.062) at −1.05 eV."]}, "run_times": {"this_property": ["Our DFT code, r²SCAN+rVV10 single point with density of states (12 atoms, 180 k-points, 1,089-point k-mesh for the density of states): 2.2 min on 16 vCPUs (Intel Xeon)."]}}